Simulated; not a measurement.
{"subject": "Diffusion of one Ru adatom on one layer of pseudomorphic Pt on W(110)", "series": ["Adatoms on one layer of pseudomorphic Pt on W(110), in which the adatom changes", "Ru adatoms on W(110), with a pseudomorphic cap beneath them, in which the cap changes"], "substrate": "The cell has Pt₁₆W₄₈ and one adatom, in 10.95 × 10.95 Å at 109°, and is 22.2 Å high. It was cut from the bcc crystal (a = 3.162 Å in r²SCAN+rVV10), with close-packed rows along x, and its lowest 32 atoms are held. The added element's arrangement is a chosen model, begun on the sites that continue the metal's own stacking, and wasn't compared with others, such as mixed, clustered or misfitted ones. The clean slab was relaxed in each semilocal method, also from one random shake, after which it distorted by up to 0.52 Å in r²SCAN+rVV10 (which lowers the cell by 2.06 eV). Each method keeps its own lowest structure, and the others' began from r²SCAN+rVV10's. No other reconstruction was tried, whatever the real face does.", "method": {"r²SCAN+rVV10": "Plane-wave PAW in the DFT code, with a cutoff of 570 eV (the middle of a smooth one), 3 × 3 k-points centred on Γ, Gaussian smearing of 0.15 eV extrapolated to zero, and a dipole correction. Spin is collinear, with a free moment. Each site and saddle is converged to 0.03 eV/Å on DFT's own forces, and each saddle's DFT curvature along its path is negative or nearly zero, unless a doubt says otherwise. Forces had an SCF tolerance of 1e-6 eV an atom, which is looser than the default. Each energy had the default, and the program's search for lower electronic states.", "PBEsol": "Converged in the same way at its own lattice constant (-0.2%), with a cutoff of 420 eV. Its points began at r²SCAN+rVV10's, and it had no search of its own for other sites or paths.", "RPBE": "Converged in the same way at its own lattice constant (+1.1%), with a cutoff of 420 eV. Its points began at r²SCAN+rVV10's, and it had no search of its own for other sites or paths.", "search": "The learned potential PET-MAD-S v1.6.0 and then PET-OMat-S v1.0.0, corrected to this case's 15 r²SCAN+rVV10 points, proposed the structures. From 9 unlike places it found 1 site and traced 2 paths between sites, and 2 exchanges with one surface atom, of which DFT followed the lowest if it came within about 0.6 eV of the hops. Every energy here is DFT's, but which sites a saddle joins, and the stability of each point in other directions, rest on that corrected potential. An exchange that DFT didn't follow can still end far below the adatom's lowest site.", "left_out": "The energies have no zero-point or thermal part, and no spin–orbit coupling. The cell is neutral, and the surface has no defects but those named."}, "known_errors": ["No measurement on a strained, capped, alloyed or partly covered metal was compared. Against 87 measured barriers on flat faces, mostly of metals, r²SCAN+rVV10's median error is 26% (0.08 eV), more often too high than too low, which misses our mark of 20%. Between cases that share an adatom or a substrate and differ by over 0.1 eV, it has the right order in 169 of 186 pairs, with a mean error of 47% of the mean difference. The measurements have errors too, and those of different laboratories sometimes differ severalfold. On the 67 that all three have, the median errors are 25% in r²SCAN+rVV10, 26% in PBEsol and 19% in RPBE.", "Against 26 measured adsorption energies of metal atoms, nearly all on metals, r²SCAN+rVV10's median error is 26% (0.53 eV; always guessing the measured median gives 15%), and it binds too strongly in 21. That misses our mark of 10%.", "A harder search from other starts, begun on another potential, was made for 24 random cases of this sort. It changed none of 31 barriers by over 0.03 eV, and 2 more had a value in only one of the searches. Rearranged structures are only met by chance, and it met one over 0.1 eV below the usual search's lowest in 1 of those cases. In one its lowest site was 1.6 eV (20%) higher.", "In 15 random cases on flat metals, two more layers with a finer k-mesh and more vacuum changed barriers by a mean of 0.01 eV (2% of their mean size) and at most 0.03 eV, and adsorption energies by a mean of 0.04 eV (1% or less of their mean size) and at most 0.14 eV. In 1 case the larger cell gave no barrier. In one more the two cells' lowest sites were unlike structures, 2.8 eV apart.", "In 11 random cases on flat metals, a wider cell changed barriers by a mean of 0.01 eV (3% of their mean size) and at most 0.07 eV, and adsorption energies by a mean of 0.04 eV (1% of their mean size) and at most 0.11 eV. In one more the two cells' lowest sites were unlike structures, 1.1 eV apart."], "meanings": "An adsorption energy is from the clean slab and the free atom, and is negative where the atom binds. A barrier for hopping is the highest saddle on the lowest route that was found from the adatom's lowest site to a copy of it, less that site's energy. A structure counts as rearranged, and not as a site, if an atom of the slab has left its place, or if the adatom lies over 2 Å below where it would touch the slab from above (by covalent radii).", "energies_eV": {"barrier for hopping, in the easiest direction": {"r²SCAN+rVV10": 0.531, "PBEsol": 0.644, "RPBE": 0.48}, "adsorption energy": {"r²SCAN+rVV10": -4.229, "PBEsol": -4.849, "RPBE": -3.47}}, "agreement_between_methods": ["The barrier for hopping spans 0.164 eV among these 3 methods, or 30% of their mean size.", "The adsorption energy spans 1.379 eV among these 3 methods, or 33% of their mean size.", "They agree on the sign of each energy that more than one of them gives."], "rates_per_second": {"about": "At 25, 100, 250 and 400 °C, for crossing one copy of that saddle from the site that its barrier counts from, by transition-state theory with no tunnelling or recrossing. Every method takes r²SCAN+rVV10's prefactors, which treat the adatom alone, on a held slab, as a quantum harmonic oscillator. The prefactors haven't been checked against measurements, and an error of 0.1 eV in a barrier changes a rate 49-fold at 25 °C and 5.6-fold at 400 °C.", "hopping, in the easiest direction": {"prefactor": "2.5e12, 2.5e12, 2.5e12, 2.4e12 (from vibrations of 2.1, 4.0 and 5.0 THz at the site, and 3.2 and 5.4 THz across the saddle)", "r²SCAN+rVV10": "2.6e3, 1.7e5, 1.9e7, 2.6e8", "PBEsol": "3.2e1, 4.9e3, 1.5e6, 3.7e7", "RPBE": "1.9e4, 8.1e5, 5.8e7, 6.2e8", "fastest_over_slowest": "5.9e2, 1.6e2, 38, 17"}}, "routes_in_r²SCAN+rVV10": {"barrier for hopping, in the easiest direction": "Routes of this height span the whole plane. On the corrected potential one of them has 1 move, of 2.7 Å, and advances by (2.7, 0.0) Å."}, "sites_and_saddles_in_r²SCAN+rVV10": {"lowest site": {"place": "a long bridge (the lattice's own site)", "nearest_neighbours_A": "2 Pt at 2.53, 1 Pt at 2.72, 1 Pt at 2.84", "height_over_the_clean_slab's_outermost_atom_A": 1.83, "most_displaced_atom_of_the_slab": "Pt, by 0.17 Å", "adatom's_Bader_charge_e": 0.32, "adatom's_Hirshfeld_moment_muB": 2.68, "cell's_moment_muB": 2.93, "change_in_the_work_function_eV": -0.31, "atoms_around_the_adatom_A": "Ru 0.00 0.00 0.00; Pt -0.93 -1.48 -1.82; Pt 1.09 1.38 -1.83; Pt -1.70 1.20 -1.75; Pt 1.80 -1.27 -1.80; W -0.35 0.25 -3.89"}, "saddle of the hop": {"energy_over_the_lowest_site_eV": 0.531, "place": "a short bridge", "nearest_neighbours_A": "2 Pt at 2.51", "height_over_the_clean_slab's_outermost_atom_A": 2.06, "most_displaced_atom_of_the_slab": "Pt, by 0.12 Å", "adatom's_Bader_charge_e": 0.29, "adatom's_Hirshfeld_moment_muB": 2.77, "cell's_moment_muB": 2.74, "change_in_the_work_function_eV": -0.43, "adatom's_rough_share_of_the_motion_along_the_path": 0.95, "atoms_around_the_adatom_A": "Ru 0.00 0.00 0.00; Pt 0.59 -1.31 -2.06; Pt -0.46 1.32 -2.09; Pt -2.11 -1.26 -2.00; Pt 2.28 1.22 -2.03; Pt -3.18 1.24 -2.06; Pt 3.33 -1.31 -2.05"}}, "clean_surface": {"work_function_eV": {"r²SCAN+rVV10": 4.88, "PBEsol": 4.96, "RPBE": 4.65}, "top_layer's_d_band_centre_from_the_Fermi_level_eV": {"r²SCAN+rVV10": {"Pt": -2.97}}}, "free_atom": {"moment_muB": {"r²SCAN+rVV10": 4.0, "PBEsol": 4.0, "RPBE": 4.0}}, "run_times": ["r²SCAN+rVV10 relaxation of a bulk metal in the DFT code (1 atoms): 9 s on 8 vCPUs (AMD EPYC).", "r²SCAN+rVV10 relaxation of a clean slab (64 atoms): 609 s on 16 vCPUs (AMD EPYC).", "search for sites and paths on the learned potential PET-MAD-S v1.6.0 (65 atoms): 195 s on 8 vCPUs (AMD EPYC).", "r²SCAN+rVV10 single points that steer the search in the DFT code, 5 runs (65 atoms): 113 to 477 s each on 16 vCPUs (AMD EPYC, Intel Xeon).", "search for sites and paths on the learned potential PET-OMat-S v1.0.0, corrected to the DFT points so far, 2 runs (65 atoms): 122 to 133 s each on 8 vCPUs (AMD EPYC).", "r²SCAN+rVV10 points that settle a minimum, and its search for lower states, in the DFT code (65 atoms): 490 s on 16 vCPUs (AMD EPYC).", "r²SCAN+rVV10 points that settle a saddle, and its search for lower states, in the DFT code (65 atoms): 888 s on 16 vCPUs (AMD EPYC).", "r²SCAN+rVV10 single point of a clean slab, with the search for lower states, in the DFT code (64 atoms): 712 s on 16 vCPUs (Intel Xeon).", "r²SCAN+rVV10 states of a free atom in the DFT code (1 atoms): 60 s on 8 vCPUs (AMD EPYC).", "r²SCAN+rVV10 single points for the adatom's vibrations in the DFT code, 2 runs (65 atoms): 598 to 1,041 s each on 16 vCPUs (AMD EPYC, Intel Xeon).", "PBEsol relaxation of a bulk metal in the DFT code (1 atoms): 8 s on 8 vCPUs (AMD EPYC).", "PBEsol relaxation of a clean slab, 2 runs (64 atoms): 25 to 195 s each on 16 vCPUs (AMD EPYC).", "PBEsol single point of a clean slab, with the search for lower states, in the DFT code (64 atoms): 223 s on 16 vCPUs (AMD EPYC).", "PBEsol states of a free atom in the DFT code (1 atoms): 14 s on 8 vCPUs (AMD EPYC).", "PBEsol points that settle a minimum, and its search for lower states, in the DFT code (65 atoms): 254 s on 16 vCPUs (AMD EPYC).", "PBEsol points that settle a saddle, and its search for lower states, in the DFT code (65 atoms): 288 s on 16 vCPUs (AMD EPYC).", "RPBE relaxation of a bulk metal in the DFT code (1 atoms): 7 s on 8 vCPUs (AMD EPYC).", "RPBE relaxation of a clean slab, 2 runs (64 atoms): 23 to 197 s each on 16 vCPUs (AMD EPYC).", "RPBE single point of a clean slab, with the search for lower states, in the DFT code (64 atoms): 238 s on 16 vCPUs (AMD EPYC).", "RPBE states of a free atom in the DFT code (1 atoms): 16 s on 8 vCPUs (AMD EPYC).", "RPBE points that settle a minimum, and its search for lower states, in the DFT code (65 atoms): 228 s on 16 vCPUs (AMD EPYC).", "RPBE points that settle a saddle, and its search for lower states, in the DFT code (65 atoms): 258 s on 16 vCPUs (AMD EPYC)."]}